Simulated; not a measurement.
{"material": "Y₂C on AlGaN₂(10-10)", "family": "contacts to nitride semiconductors", "design": {"semiconductor": "AlGaN2", "face": "(10-10)", "contact": "Y2C"}, "name": "Y₂C on AlGaN₂(10-10)", "semiconductor": "AlGaN2", "semiconductor_face": "(10-10)", "contact": "Y2C", "contact_structure": "relaxed from COD 1531888", "contact_space_group": "R-3m", "spin": "none, so any magnetic order is left out", "terminating_element": null, "segregated_element": null, "method": "Periodic cells of alternating semiconductor and contact, each with two interfaces and its own orientation of the contact, which takes the strain. The learned potential PET-MAD chose each cell's endings and arrangement. Our DFT code then relaxed all but the semiconductor's middle in r²SCAN (PAW, 480 eV). A barrier joins r²SCAN's Fermi level to the bulk's HSE06 band edges through the electrostatic potential in that middle, with spin–orbit coupling in the valence edge. It is the named face's, and the interface energy is the mean of that face's and the opposite one's. The interface energy is against the bulk semiconductor and the strained contact, whose strain energy is the learned potential's, at the chemical potentials given, which are in the middle of any range that is left free, and against the pure element for any added atoms. That with no reservoir has each cell at the potentials that favour it least, of those that the two crystals allow with the difference between the two mixed elements held as given. A relaxation has settled once its forces are under 0.12 eV/Å and the next step promises under 0.03 eV, or once they are under 0.35 eV/Å and two steps have gained under 0.03 eV.", "check_against_measurements": {"summary": "This method failed its comparison with measurements on such contacts. Against published electron barriers of 13 contacts on GaN and AlN, it was 1.16 eV off (root mean square), though studies of n-type and p-type layers differ by more than that among themselves. Within one study, the difference between two contacts was 1.00 eV off, which is worse than the 0.42 eV of predicting none. AlGaN₂, BN, most compounds and interface energies are unchecked. That comparison came before the search was made to favour stoichiometric faces, and a rerun of most of its cases was still worse than predicting none. The calculated gaps of GaN and AlN are 3.15 and 5.61 eV, against a measured 3.43 (Liu et al., MRS Proceedings) and 6.02 (Physical Review B 82, 075208, 2010). So these values are this method's, and aren't known to be a real contact's.", "properties": {}}, "notes": ["this face is nonpolar, but the ordered crystal's two sides differ, so the barrier is one side's, and is rough, as the potential's slope in the semiconductor's middle is followed in a straight line to the face", "every interface is clean and at 0 K; the search lets the outer 3 to 4 Å of each crystal mix, which for a reactive metal can take up most or all of the contact, as that may be only 11 Å thick", "the search is short and can miss the lowest arrangement, and the barriers have no image lowering or band bending", "the k-mesh is shifted to leave out the zone's centre, so states at a band's very edge aren't sampled; a negative barrier means that the Fermi level lies in the band, and its size is rough", "VASP supplied the band edges' small steps from the k-mesh to the true extrema, and the spin–orbit shift", "the two mixed elements' chemical potentials differ as the energies of formation of AlN and GaN do, or as nearly as the contact allows", "in choosing the cells, any more or less N than a stoichiometric face has was priced at whichever end of the semiconductor's range of chemical potentials favours it least", "AlGaN₂ is an ordered crystal, which stands for the alloy with equal parts"], "caution": "Some of these results are doubtful; see the notes after them.", "electron_barrier_eV": 2.9, "hole_barrier_eV": 1.28, "hse06_band_gap_eV": 4.18, "interface_energy_J_per_m2": -1.23, "interface_energy_with_no_reservoir_J_per_m2": -0.39, "values_are": "means over the cells", "cells_without_a_result": 0, "barrier_standard_error_eV": 0.27, "barrier_standard_error_is": "from the 0.27 eV by which such a contact's cells usually scatter", "chemical_potentials_against_the_elements_eV": {"Al": -2.6, "Ga": -0.65, "N": -0.65, "Y": -0.35, "C": -0.71}, "cells": [{"contact_face": "(0001)", "contact_strains_percent": [0.4, -6.1], "area_angstrom2": 32.1, "formula": "C6Al16Ga16N35Y16", "electron_barrier_eV": 2.9, "hole_barrier_eV": 1.28, "interface_energy_J_per_m2": -1.23, "rough_electron_barrier_at_the_opposite_face_eV": 0.89, "k_mesh": [6, 6, 1], "largest_force_eV_per_angstrom": 0.095, "relaxation_settled": true, "thickest_mixed_layer_angstrom": 1.8, "contact_atoms": 22, "contact_atoms_over_3.6_angstrom_from_the_semiconductors": 11, "structure_from_the_learned_potential": {"lattice_angstrom": [[3.145, 5.098, 0.0], [-3.145, 5.098, 0.0], [-1.843, -1.15, 38.428]], "species": ["N", "Ga", "Y", "Y", "N", "N", "N", "N", "Al", "Al", "N", "Ga", "N", "Ga", "Al", "N", "Al", "N", "Ga", "N", "Ga", "N", "Al", "N", "Al", "N", "Ga", "N", "Ga", "N", "Al", "N", "Al", "N", "Ga", "N", "Ga", "N", "Al", "N", "Al", "N", "Ga", "N", "Ga", "N", "Al", "N", "Al", "N", "Ga", "N", "Ga", "N", "Al", "Al", "N", "N", "N", "N", "Ga", "Ga", "Al", "Al", "N", "N", "N", "N", "Y", "Y", "Ga", "Y", "Y", "Y", "C", "C", "C", "Y", "Y", "Y", "Y", "Y", "Y", "C", "C", "C", "Y", "Y", "Y"], "cartesian_positions_angstrom": [[0.584, 2.493, -12.434], [0.022, 0.344, -11.455], [0.005, 3.683, -10.584], [-0.101, 7.156, -10.52], [1.504, 5.544, -10.459], [-1.495, 5.473, -10.418], [1.576, 3.185, -8.765], [-1.586, 3.161, -8.736], [1.632, 5.112, -8.611], [-1.628, 5.066, -8.584], [-0.0, 5.676, -7.75], [-0.001, 2.531, -7.745], [0.002, 0.572, -7.683], [-0.0, 7.664, -7.686], [0.002, 5.103, -5.898], [0.002, 3.21, -5.937], [-0.0, 0.015, -5.868], [-0.002, 8.318, -5.905], [-1.573, 2.55, -4.994], [1.573, 5.681, -4.994], [1.573, 2.55, -4.994], [-1.573, 5.681, -4.994], [1.573, 5.109, -3.178], [1.573, 3.217, -3.178], [-1.573, 5.109, -3.178], [-1.573, 3.217, -3.178], [0.0, 2.55, -2.27], [0.0, 0.584, -2.27], [0.0, 7.647, -2.27], [0.0, 5.681, -2.27], [0.0, 0.012, -0.454], [0.0, 8.314, -0.454], [0.0, 5.109, -0.454], [0.0, 3.217, -0.454], [1.573, 2.55, 0.454], [-1.573, 5.681, 0.454], [-1.573, 2.55, 0.454], [1.573, 5.681, 0.454], [-1.573, 5.109, 2.27], [-1.573, 3.217, 2.27], [1.573, 5.109, 2.27], [1.573, 3.217, 2.27], [0.0, 7.647, 3.178], [0.0, 5.681, 3.178], [0.0, 2.55, 3.178], [0.0, 0.584, 3.178], [0.0, 5.109, 4.994], [0.0, 3.217, 4.994], [0.0, 0.012, 4.994], [0.0, 8.314, 4.994], [-1.573, 2.55, 5.902], [1.573, 5.683, 5.901], [1.573, 2.558, 5.91], [-1.573, 5.69, 5.892], [-1.572, 5.112, 7.697], [1.574, 5.115, 7.72], [-1.573, 3.216, 7.713], [1.572, 3.221, 7.732], [-0.01, 5.698, 8.605], [0.012, 0.599, 8.608], [-0.005, 2.562, 8.648], [0.004, 7.662, 8.65], [-0.04, 5.12, 10.398], [-3.104, 5.122, 10.407], [-0.072, 3.227, 10.444], [0.062, 8.326, 10.446], [1.571, 5.415, 11.316], [-1.57, 5.734, 11.352], [1.563, 7.532, 11.794], [1.564, 3.104, 11.826], [-1.464, 5.373, 13.221], [2.665, 5.4, 15.539], [-0.497, 3.704, 15.545], [-0.494, 7.099, 15.558], [1.592, 3.713, 16.899], [1.595, 7.095, 16.9], [-1.563, 5.401, 16.938], [0.528, 5.397, 18.284], [0.535, 2.0, 18.286], [0.537, 8.798, 18.29], [1.994, 2.963, 21.838], [1.994, 6.374, 21.795], [-1.147, 4.666, 21.862], [0.94, 4.69, 23.13], [0.91, 8.06, 23.16], [0.889, 1.272, 23.159], [0.021, 6.366, 24.594], [2.956, 4.721, 24.57], [-0.129, 2.873, 24.611]]}, "structure_relaxed_in_r2scan": {"lattice_angstrom": [[3.145, 5.098, 0.0], [-3.145, 5.098, 0.0], [-2.016, -0.953, 38.411]], "species": ["N", "Ga", "Y", "Y", "N", "N", "N", "N", "Al", "Al", "N", "Ga", "N", "Ga", "Al", "N", "Al", "N", "Ga", "N", "Ga", "N", "Al", "N", "Al", "N", "Ga", "N", "Ga", "N", "Al", "N", "Al", "N", "Ga", "N", "Ga", "N", "Al", "N", "Al", "N", "Ga", "N", "Ga", "N", "Al", "N", "Al", "N", "Ga", "N", "Ga", "N", "Al", "Al", "N", "N", "N", "N", "Ga", "Ga", "Al", "Al", "N", "N", "N", "N", "Y", "Y", "Ga", "Y", "Y", "Y", "C", "C", "C", "Y", "Y", "Y", "Y", "Y", "Y", "C", "C", "C", "Y", "Y", "Y"], "cartesian_positions_angstrom": [[0.681, 2.467, -12.349], [0.028, 0.409, -11.47], [-0.004, 3.694, -10.583], [-0.147, 7.164, -10.577], [1.486, 5.569, -10.46], [-1.497, 5.465, -10.409], [1.57, 3.2, -8.753], [-1.58, 3.17, -8.712], [1.624, 5.131, -8.624], [-1.629, 5.071, -8.584], [-0.006, 5.684, -7.739], [0.0, 2.535, -7.743], [-0.002, 0.579, -7.682], [-0.002, 7.669, -7.698], [0.001, 5.106, -5.906], [0.002, 3.21, -5.928], [-0.002, 0.013, -5.874], [-0.003, 8.315, -5.903], [-1.573, 2.55, -4.994], [1.573, 5.681, -4.994], [1.573, 2.55, -4.994], [-1.573, 5.681, -4.994], [1.573, 5.109, -3.178], [1.573, 3.217, -3.178], [-1.573, 5.109, -3.178], [-1.573, 3.217, -3.178], [0.0, 2.55, -2.27], [0.0, 0.584, -2.27], [0.0, 7.647, -2.27], [0.0, 5.681, -2.27], [0.0, 0.012, -0.454], [0.0, 8.314, -0.454], [0.0, 5.109, -0.454], [0.0, 3.217, -0.454], [1.573, 2.55, 0.454], [-1.573, 5.681, 0.454], [-1.573, 2.55, 0.454], [1.573, 5.681, 0.454], [-1.573, 5.109, 2.27], [-1.573, 3.217, 2.27], [1.573, 5.109, 2.27], [1.573, 3.217, 2.27], [0.0, 7.647, 3.178], [0.0, 5.681, 3.178], [0.0, 2.55, 3.178], [0.0, 0.584, 3.178], [0.0, 5.109, 4.994], [0.0, 3.217, 4.994], [0.0, 0.012, 4.994], [0.0, 8.314, 4.994], [-1.572, 2.548, 5.907], [1.574, 5.683, 5.896], [1.574, 2.557, 5.916], [-1.572, 5.692, 5.882], [-1.564, 5.11, 7.69], [1.582, 5.114, 7.72], [-1.565, 3.216, 7.71], [1.58, 3.222, 7.732], [-0.006, 5.698, 8.592], [0.026, 0.6, 8.594], [0.003, 2.56, 8.652], [0.013, 7.658, 8.654], [-0.034, 5.119, 10.386], [-3.073, 5.116, 10.39], [-0.066, 3.229, 10.446], [0.097, 8.322, 10.448], [1.594, 5.415, 11.266], [-1.55, 5.749, 11.357], [1.586, 7.491, 11.8], [1.581, 3.124, 11.804], [-1.508, 5.359, 13.198], [2.667, 5.357, 15.533], [-0.529, 3.672, 15.56], [-0.522, 7.039, 15.578], [1.584, 3.659, 16.903], [1.586, 7.044, 16.903], [-1.564, 5.35, 16.962], [0.532, 5.349, 18.281], [0.518, 1.961, 18.28], [0.519, 8.745, 18.285], [1.95, 2.994, 21.846], [1.95, 6.422, 21.801], [-1.178, 4.716, 21.871], [0.908, 4.74, 23.112], [0.871, 8.133, 23.158], [0.846, 1.322, 23.125], [-0.0, 6.38, 24.589], [2.932, 4.747, 24.55], [-0.158, 2.911, 24.62]]}}], "notes_on_the_results": {"notes": ["in cell 1 the two interfaces together hold much more N than the semiconductor's formula gives, as the search could add and remove atoms; a real contact with less N to draw on could have another barrier", "in its cell the two crystals have mixed, so the interface isn't abrupt: the barrier there is that of the mixed layer found, and not of the contact's own crystal and face, and the interface energy includes the heat of that reaction, as far as this thin cell and short search let it go", "the search could add or remove atoms at the chemical potentials given, as if from a reservoir, and the interface energy includes what that gained; had the two crystals been their only source, with pure elements left over or the alloy's proportions shifted, the same cells would give −0.39 J/m², or less if those elements reacted in turn"]}, "run_times": ["structure search with the learned potential PET-MAD (89 atoms): 468 s on 16 vCPUs (AMD EPYC).", "r²SCAN relaxation in our DFT code (89 atoms): 141 s on 16 vCPUs (Intel Xeon).", "r²SCAN single point in our DFT code (89 atoms): 517 s on 16 vCPUs (Intel Xeon)."]}